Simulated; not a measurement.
{"formula": "Ra2CmRuO6", "space_group": "Fm-3m", "property": "relaxed structure and formation energy", "method": {"name": "r²SCAN", "program": "dft", "known_error": "On compounds of Pa to Cm in our tests, with or without rVV10, it missed over 50 measured formation enthalpies by 0.07 to 0.08 eV per atom and 147 volumes by 2.2% on average."}, "notes": ["DFT took every step of the relaxation. No distortion of lower symmetry was looked for, except any that an order of spins or orbitals brings, so the crystal may be unstable against one.", "The values with spin–orbit coupling rest on a further run, with no atom moved and the spins started along c. All the others leave it out. With Pa to Cm we haven't tested the coupling's effect on the formation energy against measurement, and it can differ much between functionals and between programs.", "The hull is built from a list of measured and predicted phases of these elements, in the same method. Most of those were relaxed by a learned potential and then loosely by DFT, which in a few left the potential's cell as it was.", "In our tests the cohesive energies of 22 transition metals missed by 0.4 eV per atom on average, and a compound carries its elements' errors in proportion.", "In our tests the cohesive energies of Th to Cm missed by up to 1 eV per atom.", "The density takes Cm's mass number as 247.", "Nearly all the compounds of Cm and Ra from which the hull is built are copies of like elements' compounds, so a missing competing phase is likelier than usual.", "Radium and curium have no stable isotopes, so this crystal is radioactive.", "Its two gaps alone don't show whether spin–orbit coupling has inverted the bands.", "With spin–orbit coupling a gap in r²SCAN is usually too narrow, unless the bands are inverted, so it needn't be nearer the real one than the gap without.", "The magnetic orders were compared without spin–orbit coupling, which is strong on Ru, and can change which is lowest.", "r²SCAN can choose the wrong magnetic order, or give one to a crystal that really has none."], "caution": "Some of these results are doubtful; see the notes after them.", "values": {"formation_energy_eV_per_atom": -2.585, "energy_above_hull_meV_per_atom": 0, "cohesive_energy_eV_per_atom": 5.59, "band_gap_eV": 0.53, "gap_is_direct": false, "least_direct_gap_eV": 0.65, "density_g_per_cm3": 9.58, "volume_Å3_per_atom": 15.54, "magnetic_order": "ferrimagnetic", "kind_of_order_is_decided_in_this_method": true, "net_moment_μB_per_formula_unit": 4.0, "formation_energy_with_spin_orbit_eV_per_atom": -2.584, "band_gap_with_spin_orbit_eV": 0.14, "dimensions_of_bonding": 3, "is_polar": false, "nearest_neighbours_Å": {"Ru–O": 1.97, "Cm–O": 2.3, "Ra–O": 3.02}, "neighbours": {"Ra": "12 O at 3.02 Å [RaO₁₂ cuboctahedron]", "Cm": "6 O at 2.30 Å [CmO₆ octahedron]", "Ru": "6 O at 1.97 Å [RuO₆ octahedron]", "O": "1 Ru at 1.97 Å, 1 Cm at 2.30 Å and 4 Ra at 3.02 Å"}, "shortest_distances_of_other_pairs_Å": {"Ra–Cm": 3.7, "Ra–Ru": 3.7}, "lowest_mixture_of_other_formulas": [{"formula": "Ra3CmRu2O9", "space_group": "P6_3/mmc", "share_of_atoms": 0.75, "formation_energy_eV_per_atom": -2.396, "structure_is_by_analogy": true}, {"formula": "RaCmO3", "space_group": "Imma", "share_of_atoms": 0.25, "formation_energy_eV_per_atom": -3.003, "structure_is_by_analogy": true}], "energy_above_that_mixture_meV_per_atom": -38}, "structure": {"cell": {"a": 8.534}, "sites": [["Ra", "8c", 0.25, 0.25, 0.25], ["Cm", "4a", 0, 0, 0], ["Ru", "4b", 0.5, 0.5, 0.5], ["O", "24e", 0.2689, 0, 0]], "relaxed_in": "r²SCAN", "before_relaxation": {"source": "a guess, made by putting other elements into another crystal's structure, with its cell estimated from like compounds, by learned potentials and a fit to DFT's volumes", "space_group": "Fm-3m", "cell": {"a": 8.528}, "sites": [["Ra", "8c", 0.25, 0.25, 0.25], ["Cm", "4a", 0, 0, 0], ["Ru", "4b", 0.5, 0.5, 0.5], ["O", "24e", 0.2672, 0, 0]]}}, "notes_on_the_results": {"notes": ["Through its 12 O, Ra shares faces with 6 Ra, 4 Cm and 4 Ru, and corners with 12 Ra. Through its 6 O, Cm shares faces with 8 Ra, and corners with 6 Ru. Through its 6 O, Ru shares faces with 8 Ra, and corners with 6 Cm.", "The formation energy is relative to bcc Ra, antiferromagnetic distorted double hcp Cm, hcp Ru and O₂ molecules.", "No other structure of this formula was found to lie lower.", "The relaxed crystal is itself among the listed phases, one built by analogy with a form of Ba₂YRuO₆.", "The band gap is indirect, from Γ to X. Both edges of the gap belong to the majority spin. The least direct gap within one spin lies at X.", "Without a U, the gap in r²SCAN of a compound with moments on an open d shell can be several times too narrow."]}, "run_times": {"relaxation_and_ground_state": ["r²SCAN single point, 9 runs (spin-polarised): from 8 s (10 atoms, 5×5×5 k-mesh, light settings) to 58 s (20 atoms, 64 k-points, light settings) on 4 vCPUs, summing to 5.4 min.", "r²SCAN single point, 2 runs (40 atoms, 32 k-points, spin-polarised, light settings): 41 to 54 s each on 16 vCPUs (Intel Xeon).", "r²SCAN relaxation, 2 runs (10 atoms, 5×5×5 k-mesh, spin-polarised): 71 s (5 steps) and 85 s (6 steps) on 4 vCPUs (Intel Xeon).", "r²SCAN single point with band energies, 3 runs (10 atoms, spin-polarised): from 26 s (4×4×4 k-mesh, bands at 11 k-points) to 50 s (6×6×6 k-mesh, bands at 47 k-points) on 4 vCPUs (Intel Xeon), summing to 1.9 min.", "r²SCAN+SOC single point with band energies (10 atoms, 4×4×4 k-mesh, bands at 11 k-points): 3.8 min on 4 vCPUs (Intel Xeon).", "r²SCAN+SOC single point with band energies (10 atoms, 4×4×4 k-mesh, with a search for the band edges over many further k-points): 44 s on 16 vCPUs (AMD EPYC).", "Together these used 92 vCPU-minutes."]}}